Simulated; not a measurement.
{"conductor": "Ru (hcp)", "boundary": "(10-12)[1-210] symmetric tilt boundary", "disorientation_deg": 85, "guest": "O", "series": ["The resistance that guests add to the (10-12)[1-210] symmetric tilt boundary of Ru (hcp)", "The resistance that O adds to conductors' grain boundaries"], "method": "Landauer transmission at zero bias between two semi-infinite perfect crystals, from plane-wave PAW DFT in our DFT code, in r²SCAN, PBEsol and LAK (the meta-GGA of Lebeda, Aschebrock and Kümmel), all on one structure. The junction's potential comes from a slab of 63 atoms, with about 15 Å or more of each crystal, k-points that span 38 Å or more, a Gaussian smearing of 0.1 eV and no search for lower electronic states. The program then solved that slab again with Fermi–Dirac occupations at 300 K, on k-points that it chose for an error of 1% in the resistance (336 inequivalent ones in r²SCAN, where the table of runs counts the first run's). Each crystal's potential comes from a bulk run of its own. The plane waves fade out smoothly around 540 eV in r²SCAN, 510 eV in PBEsol and 570 eV in LAK. The conductance per area, G, is averaged over the electrons' energies at 300 K, with the atoms at rest, and is summed over 1,183 inequivalent k-points in r²SCAN, which the program refined. With G₁ and G₂ the perfect crystals' ballistic conductances, the specific resistance is 1/G − (1/G₁ + 1/G₂)/2, a formula that takes the arriving electrons' directions to be randomised. 1 fΩ m² is 10⁻¹⁵ Ω m². Those sizes and methods are of the cell with 5.84 guests per nm². The clean boundary has the same cutoffs, in its own repeat.", "structure_found_by": "The clean boundary is flat, ordered and at 0 K. 2,447 trials on interatomic potentials, ranked by the learned potential PET-MAD, proposed its forms. r²SCAN relaxed the best in a periodic bicrystal, whose boundaries are about 13 Å apart, and this is the lowest that ended soundly, or the simplest that ties with it. It was then set between two perfect crystals at r²SCAN's lattice, which were held at the offset of that bicrystal's grains, and r²SCAN relaxed the 19 Å between them again, in a slab with about 7 Å or more of each. At 1.46 guests per nm², a learned potential proposed the guest's sites, r²SCAN relaxed 18 of them, and the lowest sound one was taken. Each denser cell starts from that site in a smaller repeat, with no new search, so it needn't be the lowest form at its coverage, and whether it would form wasn't calculated. Every cell was relaxed as a bicrystal with guests at one of its two boundaries, whose grains could part and slide, and then between perfect crystals as the clean one was. The guests are an ordered array, and not a random one. The dilute guest had no moment over 0.1 μB, so no cell has spin.", "tests": "On 15 ordered grain boundaries in 11 conductors, 25 Å of each crystal in the slab changed the resistance by at most 0.5%. Relaxing a region about 10 Å thicker around each of those boundaries changed its resistance by at most 2%. As a second code, SIESTA with TBtrans repeated 200 of our smaller ordered boundaries in PBEsol, on the same structures and by the same formula. Of those, 95 had a guest, and 183 were drawn at random. It gave no result on 2 more. Our DFT code's whole resistance differed from SIESTA's by a median 1.3%, and by at most 20%. In seven null tests, in which the guest was the host's own atom in a shaken supercell, the resistance came within 1.5% of the clean boundary's, and our margin for a real change is twice that. Without the refined run, what the guests add in the main method moved by a median 0.2% of the clean boundary's resistance, and by at most 3%, in 51 cells of 19 cases. A null test at copper's coherent twin was then 3.6% off, so without that run the margin is 7% at a boundary that reflects under a tenth.", "lab_check": "We found no usable measurement of what a known amount of an impurity adds to a boundary's resistance. On elemental metals' clean boundaries this method missed its lab check, as in earlier studies, since real polycrystals resisted up to several times as much.", "the_dilute_site": {"about": "In r²SCAN, PBEsol and RPBE, on r²SCAN's structures, scaled to each method's lattice, at a fixed length and at 0 K. A negative energy favours the boundary over the guest's lowest site in the bulk. In 20 tests, twice the area moved such an energy by about 0.04 eV on average (3 to 6% of the mean size), and by 0.2 eV at most. The lab check above isn't of these energies.", "sort": "an added atom", "distance_from_the_boundary's_plane_A": 1.21, "segregation_energy_eV": {"r²SCAN": -1.27, "PBEsol": -1.31, "RPBE": -1.19}}, "by_coverage": [{"guests_per_nm2": 1.46, "guests'_spacing_along_their_rows_and_between_those_A": [8.3, 8.2], "doubts": ["Some of these results are doubtful; see the notes after them."], "results": {"r²SCAN": {"specific_resistance_fOhm_m2": 0.556, "conductance_per_fOhm_m2": 0.8854, "perfect_crystal's_ballistic_conductance_per_fOhm_m2": 1.74, "percent_of_channels_reflected": 49.2, "program's_estimate_of_the_k_sum's_error_in_the_conductance_percent": 0.9}, "PBEsol": {"specific_resistance_fOhm_m2": 0.556, "conductance_per_fOhm_m2": 0.8826, "perfect_crystal's_ballistic_conductance_per_fOhm_m2": 1.73, "percent_of_channels_reflected": 49.1, "program's_estimate_of_the_k_sum's_error_in_the_conductance_percent": 0.9}, "LAK": {"specific_resistance_fOhm_m2": 0.562, "conductance_per_fOhm_m2": 0.8811, "perfect_crystal's_ballistic_conductance_per_fOhm_m2": 1.75, "percent_of_channels_reflected": 49.6, "program's_estimate_of_the_k_sum's_error_in_the_conductance_percent": 0.9}}, "clean_boundary's_specific_resistance_fOhm_m2": {"r²SCAN": 0.543, "PBEsol": 0.543, "LAK": 0.55}, "added_resistance_fOhm_m2": {"r²SCAN": 0.012, "PBEsol": 0.013, "LAK": 0.013}, "added_as_percent_of_the_clean": {"r²SCAN": 2, "PBEsol": 2, "LAK": 2}, "agreement": "The change is within our margin of 3% in every method.", "in_r²SCAN": {"guest's_neighbours_within_1.25_times_its_shortest_bonds_A": {"Ru": [1.95, 1.95, 1.95, 1.96]}, "widening_over_the_clean_boundary_A": 0.12, "grains'_slide_from_the_start_A": 0.04, "largest_change_in_a_distance_under_3.5_A_from_the_start_A": 0.03, "guest's_Bader_charge_e": -0.98}, "notes_on_the_results": {"doubts": ["In the transmission's longer slab r²SCAN leaves a force of 0.14 eV/Å on a relaxed atom.", "In LAK: the program didn't reach its target for the k-points."]}}, {"guests_per_nm2": 2.92, "guests'_spacing_along_their_rows_and_between_those_A": [5.4, 6.3], "doubts": ["Some of these results are doubtful; see the notes after them."], "results": {"r²SCAN": {"specific_resistance_fOhm_m2": 0.578, "conductance_per_fOhm_m2": 0.8677, "perfect_crystal's_ballistic_conductance_per_fOhm_m2": 1.74, "percent_of_channels_reflected": 50.1, "program's_estimate_of_the_k_sum's_error_in_the_conductance_percent": 0.8}, "PBEsol": {"specific_resistance_fOhm_m2": 0.577, "conductance_per_fOhm_m2": 0.8658, "perfect_crystal's_ballistic_conductance_per_fOhm_m2": 1.73, "percent_of_channels_reflected": 50.0, "program's_estimate_of_the_k_sum's_error_in_the_conductance_percent": 0.8}, "LAK": {"specific_resistance_fOhm_m2": 0.585, "conductance_per_fOhm_m2": 0.8639, "perfect_crystal's_ballistic_conductance_per_fOhm_m2": 1.75, "percent_of_channels_reflected": 50.5, "program's_estimate_of_the_k_sum's_error_in_the_conductance_percent": 0.9}}, "clean_boundary's_specific_resistance_fOhm_m2": {"r²SCAN": 0.543, "PBEsol": 0.543, "LAK": 0.55}, "added_resistance_fOhm_m2": {"r²SCAN": 0.034, "PBEsol": 0.034, "LAK": 0.035}, "added_as_percent_of_the_clean": {"r²SCAN": 6, "PBEsol": 6, "LAK": 6}, "agreement": "All 3 methods with a value have it raise the resistance, by 6%.", "in_r²SCAN": {"guest's_neighbours_within_1.25_times_its_shortest_bonds_A": {"Ru": [1.96, 1.96, 1.96, 1.97]}, "widening_over_the_clean_boundary_A": 0.23, "grains'_slide_from_the_start_A": 0.1, "largest_change_in_a_distance_under_3.5_A_from_the_start_A": 0.15, "guest's_Bader_charge_e": -0.98}, "notes_on_the_results": {"doubts": ["In the transmission's longer slab r²SCAN leaves a force of 0.12 eV/Å on a relaxed atom."]}}, {"guests_per_nm2": 5.84, "guests'_spacing_along_their_rows_and_between_those_A": [2.7, 6.3], "doubts": ["Some of these results are doubtful; see the notes after them."], "results": {"r²SCAN": {"specific_resistance_fOhm_m2": 0.749, "conductance_per_fOhm_m2": 0.7558, "perfect_crystal's_ballistic_conductance_per_fOhm_m2": 1.74, "percent_of_channels_reflected": 56.6, "program's_estimate_of_the_k_sum's_error_in_the_conductance_percent": 0.7}, "PBEsol": {"specific_resistance_fOhm_m2": 0.736, "conductance_per_fOhm_m2": 0.7615, "perfect_crystal's_ballistic_conductance_per_fOhm_m2": 1.73, "percent_of_channels_reflected": 56.1, "program's_estimate_of_the_k_sum's_error_in_the_conductance_percent": 0.8}, "LAK": {"specific_resistance_fOhm_m2": 0.769, "conductance_per_fOhm_m2": 0.7455, "perfect_crystal's_ballistic_conductance_per_fOhm_m2": 1.75, "percent_of_channels_reflected": 57.3, "program's_estimate_of_the_k_sum's_error_in_the_conductance_percent": 0.7}}, "clean_boundary's_specific_resistance_fOhm_m2": {"r²SCAN": 0.543, "PBEsol": 0.543, "LAK": 0.55}, "added_resistance_fOhm_m2": {"r²SCAN": 0.206, "PBEsol": 0.193, "LAK": 0.22}, "added_as_percent_of_the_clean": {"r²SCAN": 38, "PBEsol": 36, "LAK": 40}, "agreement": "All 3 methods with a value have it raise the resistance, by 36% to 40%.", "in_r²SCAN": {"guest's_neighbours_within_1.25_times_its_shortest_bonds_A": {"Ru": [2.0, 2.0, 2.01, 2.01]}, "widening_over_the_clean_boundary_A": 0.46, "grains'_slide_from_the_start_A": 0.11, "largest_change_in_a_distance_under_3.5_A_from_the_start_A": 0.25, "guest's_Bader_charge_e": -0.98}, "notes_on_the_results": {"doubts": ["In the transmission's longer slab r²SCAN leaves a force of 0.13 eV/Å on a relaxed atom."]}}], "the_boundary": {"about": "In r²SCAN, for the clean boundary in the periodic bicrystal. A bond joins atoms within 3.24 Å. An atom is disturbed if its neighbours lie, as a root mean square, over a tenth of the shortest bond from their places in either grain.", "lattice_constants_A": [2.704, 2.704, 4.262], "energy_J_m2": 0.97, "excess_volume_A3_per_A2": 0.09, "repeat's_area_A2": 17.1, "the_boundary's_plane_is": "a mirror", "disturbed_atoms_per_nm2": 11.7, "net_bonds_missing_per_nm2": 0.0, "shortest_distances_A": {"bicrystal": {"Ru–Ru": 2.53}, "bulk": {"Ru–Ru": 2.64}}}, "structure_at_5.84_guests_per_nm2": {"guest's_place_among_the_atoms_between_counted_from_0": 11, "repeat_in_the_plane_A": [[2.7041, 0.0, 0.0], [0.0, 6.3328, 0.0]], "lower_crystal": {"fills_the_heights_below_A": 3.181, "vectors_A": [[-2.7041, 0.0, 0.0], [0.0, -6.3328, 0.0], [1.352, 1.732, 1.5762]], "atoms_A": [["Ru", -1.352, 2.743, 4.494], ["Ru", 0.0, 1.886, 6.596]]}, "atoms_between_A": [["Ru", 0.0, 4.753, 3.445], ["Ru", 1.352, 2.746, 4.496], ["Ru", 1.352, 0.165, 5.018], ["Ru", 0.0, 4.482, 6.063], ["Ru", 0.0, 1.884, 6.591], ["Ru", 1.352, 6.207, 7.641], ["Ru", 1.352, 3.636, 8.175], ["Ru", 0.0, 1.653, 9.247], ["Ru", 0.0, 5.31, 9.707], ["Ru", 1.352, 3.283, 10.787], ["Ru", 1.352, 0.803, 11.423], ["O", 0.0, 5.687, 11.685], ["Ru", 0.0, 2.437, 12.914], ["Ru", 0.0, 4.909, 13.542], ["Ru", 1.352, 0.675, 14.444], ["Ru", 1.352, 3.268, 15.025], ["Ru", 0.0, 5.262, 16.08], ["Ru", 0.0, 1.48, 16.581], ["Ru", 1.352, 3.506, 17.646], ["Ru", 1.352, 6.112, 18.174], ["Ru", 0.0, 1.79, 19.228], ["Ru", 0.0, 4.375, 19.751], ["Ru", 1.352, 0.056, 20.807], ["Ru", 1.352, 2.639, 21.323], ["Ru", 0.0, 4.647, 22.368]], "upper_crystal": {"fills_the_heights_above_A": 22.64, "vectors_A": [[2.7041, 0.0, 0.0], [0.0, 6.3328, 0.0], [-1.352, -1.732, 1.5762]], "atoms_A": [["Ru", 0.0, 1.782, 19.225], ["Ru", -1.352, 2.639, 21.326]]}}, "run_times": ["r²SCAN relaxation between two leads, in our DFT code, 2 runs (42 to 43 atoms): 48 to 127 s each on 16 vCPUs (AMD EPYC).", "r²SCAN relaxation of a bicrystal and its third vector, in our DFT code, 2 runs (128 to 129 atoms): 14 to 18 s each on one H200.", "r²SCAN relaxation between two leads, in our DFT code, 2 runs (85 to 169 atoms): 16 to 26 s each on one H200.", "r²SCAN transmission in our DFT code, 3 runs (62 to 249 atoms): 68 to 6,064 s each on one H200.", "PBEsol transmission in our DFT code, 3 runs (63 to 249 atoms): 133 to 4,714 s each on one H200.", "transmission in our DFT code, with no result as it passed its time limit: 7,204 s on one H200.", "LAK transmission in our DFT code, 2 runs (63 to 249 atoms): 15,252 to 24,994 s each on 32 vCPUs (AMD EPYC).", "PBEsol transmission in our DFT code (62 atoms): 827 s on 32 vCPUs (AMD EPYC).", "LAK transmission in our DFT code, 2 runs (62 to 125 atoms): 78 to 2,560 s each on one H200.", "r²SCAN relaxation of a bicrystal and its third vector, in our DFT code, 4 runs (32 to 65 atoms): 35 to 159 s each on 16 vCPUs (AMD EPYC).", "r²SCAN transmission in our DFT code (63 atoms): 180 s on one H100."]}